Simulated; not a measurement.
{"formula": "NaNpTaO6", "space_group": "P-31c", "property": "Mössbauer parameters", "of": {"nucleus": "237Np"}, "method": {"name": "r²SCAN", "program": "dft", "known_error": "In our tests its isomer shifts missed 6 measured ones by 6 mm/s on average, of a range of 92."}, "notes": ["The parameters are for atoms at rest. They are calculated with harder PAW data than usual. Velocities are for the γ ray of 59.54 keV. They are calculated without the U, on the structure and in the magnetic order that r²SCAN+U gave. The coupling is eQVzz, for the ground level's tabulated quadrupole moment Q of +3886 mb (Stone, IAEA, INDC(NDS)-0833, 2021).", "The isomer shift is against NpAl₂, from the density at the nucleus by a straight line that is fitted to the measured shifts of 6 sites. So few sites, of which only one is in a metal, make the known error itself unsure. The one of Np(VI) was missed by 16 mm/s when it was left out of the fit. We haven't compared this nucleus's calculated couplings with measured ones.", "Spin–orbit coupling is left out, which can move the gradients at and beside Np and Ta. In our tests it moved some heavy elements' by next to nothing, and Bi's in Bi₂Se₃ by over half.", "The gradients are those of the magnetic state, whose order, uneven filling of the orbitals or slight distortion can give a site a gradient or an asymmetry that the structure's symmetry forbids.", "The line was fitted to shifts from −57 to +35 mm/s, so one outside that range may be further off.", "The remaining notes are on the crystal's structure and ground state.", "The ground state's moments on neptunium are the spins alone, without the orbital moments that spin–orbit coupling brings. The real moments on neptunium, and their order, may be quite different, or they may vanish.", "With spin–orbit coupling a gap in r²SCAN+U is usually too narrow, so it needn't be nearer the real one than the gap without.", "r²SCAN+U can choose the wrong magnetic order, or give one to a crystal that really has none."], "caution": "The crystal's structure or ground state is in some doubt; see the notes after the results.", "structure": {"cell": {"a": 5.492, "c": 9.864}, "sites": [["Na", "2b", 0, 0, 0], ["Np", "2c", "1/3", "2/3", 0.25], ["Ta", "2d", "2/3", "1/3", 0.25], ["O", "12i", 0.01, 0.3782, 0.6427]], "relaxed_in": "r²SCAN+U (U = 1 eV on Np)", "starting_structure": "a calculated one from the Alexandria database"}, "values": {"sites": {"Np": {"isomer_shift_mm_per_s": -58, "quadrupole_coupling_mm_per_s": null}}}, "ground_state": {"method": "r²SCAN+U", "program": "dft", "energy_above_hull_meV_per_atom": 92, "magnetic_order": "ferromagnetic", "kind_of_order_is_decided_in_this_method": false}, "notes_on_the_results": {"notes": ["At Np the calculation gives a quadrupole coupling eQVzz of +81.60 mm/s, from Vzz = +41.7 along c and η = 0, with Vzz in 10²¹ V/m².", "No quadrupole coupling is given as a value, since the f shell may be partly filled, and this calculation can't be relied on for which of its orbitals are filled.", "No hyperfine field is given, since at Np it usually comes mostly from the 5f electrons' orbital moment, which needs spin–orbit coupling.", "The remaining notes are on the crystal's structure and ground state.", "The magnetic order is undecided, since the lowest states are too close to rank with confidence.", "The gap depends on the order: in r²SCAN+U and on the same k-points, another state, with opposed spins and no net moment, has a gap that is 0.12 eV wider.", "The electrons with a U may settle in several states, and this is the lowest that a search found in this cell."]}, "run_times": {"this_property": ["r²SCAN single point (18 atoms, 48 k-points, spin-polarised): 64 s on 4 vCPUs (Intel Xeon).", "r²SCAN single point (18 atoms, 196 k-points, spin-polarised): 30 s on 16 vCPUs (Intel Xeon).", "r²SCAN single point with electric field gradients (18 atoms, 196 k-points, spin-polarised, 800 eV cutoff): 63 s on 16 vCPUs (Intel Xeon).", "Together these used 29 vCPU-minutes."]}}